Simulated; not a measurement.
{"defect": "a vacancy of O", "passivant": "H", "place": "1.1 Å into the amorphous HfO₂ from interface 1, monolayer MoS₂ under amorphous HfO₂", "stack": "amorphous HfO₂ on monolayer MoS₂", "series": ["the passivants of one O vacancy (at O160, a vacancy of O) in a stack of amorphous HfO₂ on monolayer MoS₂, by the passivant", "H at the O vacancy of amorphous HfO₂ in a stack of amorphous HfO₂ on monolayer MoS₂, by its depth at interface 1, monolayer MoS₂ under amorphous HfO₂", "H, at the vacancy that O160 leaves in a stack of amorphous HfO₂ on monolayer MoS₂, and in stacks of the same bonding, by the sheet's metal"], "model": "The clean cell has 198 atoms and is 12.7 × 11.0 Å in the plane. It repeats 6 Å of monolayer MoS₂ and 13 Å of amorphous HfO₂, with no vacuum. The periodic stack alternates unstrained monolayer MoS₂ with amorphous HfO₂, whose outermost O atoms are 11 Å apart, across van der Waals gaps. One S atom has a weak bond of 2.9 Å to an exposed Hf. The oxide's faces have 2.9 hydroxyl groups per nm². The oxide was melted and quenched alone, between flat walls, on the learned potential NEP89, and then annealed on the learned potential PET-MAD, while a restraint kept the film from polarising along the normal. This one was chosen from 8 that r²SCAN+rVV10 relaxed, by their energies, gaps, built-in fields and odd coordinations. r²SCAN+rVV10 aged it by keeping whichever of 252 local disturbances lowered it without ordering the glass further, and relaxed its atoms and its period. It is one model of many possible local structures.", "method": "Plane-wave PAW DFT in our DFT code, with waves that fade out about a cutoff of 510 eV and end at 561, the one k-point (¼, ¼, ¼) and 0.01 eV of Gaussian smearing. The meta-GGA r²SCAN and the screened hybrid HSE06 each relaxed all the atoms, at a fixed lattice. In this stack r²SCAN has rVV10 and HSE06 has D3(BJ), and the others have no dispersion. In the model that corrects for periodic images, the sheet has its bulk crystal's permittivities over one layer's spacing, and a further 0.6 Å of vacuum, with smoothed edges, parts it from the insulator on each side. That width was fitted to the far atoms' potentials in 58 charged states of such stacks with glasses, and in five with h-BN. The learned potential PET-MAD, which knows no charge, relaxed 58 starts of the bare defect and 42 with the passivant, and proposed their forms. Rough neutral single points, and then the relaxed states' orbitals, suggested which charges could be stable with the Fermi level between about -0.8 and 3.7 eV on HSE06's scale below. No charge past ±4 was tried, nor past ±2 in a cell that differs from the clean one only by an O atom or an added H. r²SCAN relaxed the likeliest forms, and any that were built by rule, with the charge +2, +1 or 0 when bare and +3, +2, +1, 0, −1, −2 or −3 with the passivant. In each charge that the bare defect or the passivated one held, it also relaxed any new form among the lowest two that another learned potential found from those forms and 32 or more distortions. For the bare and the passivated defect that search had two rounds, whose starts and forms are counted together, repeats included. The second had more and other distortions, and handed up to twice as many forms to r²SCAN. HSE06 relaxed the lowest of them, and further starts. Each charge's lowest state was then solved again with a free spin and a search for lower electronic states. A charge counts only if it stays at the defect, and its periodic images are removed by this study's own solution of Komsa and Pasquarello's model for layered dielectrics. The single points are only of the charges that HSE06 holds. So small a cell can't show a shallow level. A layer's band edges are calculated apart, in the same functional on a k-mesh, and lined up by the potential at its inner atoms. They are the bulk material's, and lack a thin layer's confinement, though a monolayer's are those of the lone sheet. A crystal's have r²SCAN's shift from spin–orbit coupling, which nothing else has, and a glass's lie in the tails of its bands. No energy has vibrations or temperature.", "known_errors": "Against 10 measured activation energies of H₂'s reaction with dangling bonds and of the H's loss, with zero-point terms, HSE06 was 0.35 eV off on average (16% of their size). That missed our marks, but beat predicting no change between like cases. The others' mean misses were: HISS 0.36 eV (17%), r²SCAN 0.39 eV (18%). At the Si and Ge of a channel, its barriers counted from H₂ in the gas were on average 0.33 eV too low (21%), and its energies to free an H atom 0.48 eV too high (18%). Some of the measured barriers count from H₂ dissolved in the oxide, which could move that first error by 0.1 eV (6%) either way. Those are all in Si, SiGe, SiC or SiO₂, and no other material's, passivant's or step's energy was checked. r²SCAN's anharmonic X–H stretches were on average 2.6% from 12 measured ones, some of them on free surfaces. That failed our check, as it did no better between like cases than predicting no change. Against 10 measured levels of dangling bonds at Si and SiC under SiO₂, HSE06 was 0.58 eV off on average (28% of the gap). That failed our check, as it did no better between like cases than predicting no change. On Si its +1/0 levels were on average 0.31 eV too low (28%), and its 0/−1 levels 0.13 eV too high (12%). On SiC those of a C adatom over a second-layer C, which may not be the measured centre, were 2.01 eV too high (62%). Against 46 measured levels of main-group defects in bulk crystals, placed in the middle of such stacks' channels, HSE06 gave a value for 43, and was 0.13 eV off on average (7% of the gap). That missed our marks, but beat predicting no change between like cases. Against 24 measured levels of transition metals placed likewise, HSE06 was 0.18 eV off on average (13% of the gap). That passed our check. Against 9 measured levels in insulators, which are less surely assigned, HSE06 gave a value for 7, and was 0.54 eV off on average (8% of the insulator's calculated gap), mostly too low. That missed our marks, but beat predicting no change between like cases. Against 36 measured valence offsets at insulators, HSE06 was 0.73 eV off on average (36% of their size), mostly too low. That missed our marks, but beat predicting no change between like cases. HSE06's isotropic hyperfine couplings were a median of 22% from 9 measured ones. That missed our marks, but beat predicting no change between like cases. A 4×4 k-mesh moved r²SCAN's formation energies of seven defects by up to 0.03 eV (about 1%) in a stack on Si that is 12 Å wide, and a Si vacancy's by 0.18 eV (about 5%) in one of 11 Å. The search for forms had one round unless the method says two, and it can miss a lower one, above all in a glass. After one round, a harder search put some charge over 0.1 eV lower in r²SCAN in 18 of 70 random defects, by 0.55 eV on average (19% of those formation energies) and up to 1.3. After two, a third round did so in 8 of 50 others, by 0.47 eV on average (23% of those formation energies) and up to 1.0. A state with fewer than two unpaired electrons had our DFT code's light search for lower electronic states, and its standard one lowered none of 180 such states. In 139 defects, VASP's r²SCAN levels on the same structures differed by 0.02 eV on average (0.8% of the first layer's HSE06 gap). In 73 cases drawn at random, a wider search from another seed found a passivated form over 0.1 eV lower in r²SCAN for 21, by up to 3.44 eV (74% of its binding energy). In 69 cases, VASP's r²SCAN binding energy on the same structures differed by 0.03 eV on average (0.5%).", "notes": ["In HSE06's charge +3 the passivant has left the vacancy's neighbours, and bonds only to O99. The vacancy has itself moved or spread, so that charge's energies and levels include a rearrangement, which the bare defect's may lack. ", "In HSE06's charge +2 the passivant has left the vacancy's neighbours, and bonds only to S2. The stack's own S2 lies within 1.2 Å of the vacant site, so that charge's energies and levels aren't those of an open vacancy.", "In HSE06's charge 0 the passivant has left the vacancy's neighbours, and bonds only to S2. The stack's own S2 lies within 1.2 Å of the vacant site, so that charge's energies and levels aren't those of an open vacancy.", "The lone interstitial: In HSE06's charge +1 it brings the new bond O119–H199.", "Where a charge has rebonded, that goes into its binding and reaction energies too.", "At a level outside the gap of monolayer MoS₂, one of the two charges would in time give its carrier to those bands. It stays at the defect here, since this thin cell's gap is wider or its own atoms hold it.", "Bare: In HSE06's charge +2 every held start rebonded, so that the defect left the site at which it was made, or spread into the glass. A level to a charge that stayed includes that rearrangement, which needn't be undone when the carrier returns.", "Bare: In HSE06's charge 0 a neighbouring S has moved into the vacant site and left its own, which makes another defect. So a level between such a charge and another joins two different defects.", "Bare: In HSE06's charge 0 the whole sheet has slid along the film, as only so small a cell allows. That is in its energy.", "Bare: No vacancy was annealed. An ionic glass can close up around an ionised one, so charge +2 may reach lower forms, which would raise its levels. In two bulk cells of amorphous IGZO, anneals gained 0.5 to 0.9 eV, though much of that may have been the glass's own ageing.", "Bare: The defect may have further levels in its own layer's wider gap, since a charge whose orbital lies in the bands of monolayer MoS₂ can't be kept on it here.", "With the passivant: In HSE06 these atoms have left their sites in the clean stack, by up to 3.4 Å: in charge +3, O95; in charge +2 and 0, S2; in charge −1, −2 and −3, H199 and S2. The energies and levels of such a charge include that rearrangement.", "With the passivant: In HSE06's charge +2, 0, −1, −2 and −3 the whole sheet has slid along the film, as only so small a cell allows. That is in its energy.", "With the passivant: The defect may have further levels in its own layer's wider gap, since a charge whose orbital lies in the bands of monolayer MoS₂ can't be kept on it here.", "With the passivant: HSE06's charge 0 has opposed spins, and is a broken-symmetry state.", "With the passivant: In charge −1 it lies 2.3 Å into the monolayer MoS₂ from interface 1, monolayer MoS₂ under amorphous HfO₂.", "With the passivant: In charge −2 it lies 2.3 Å into the monolayer MoS₂ from interface 1, monolayer MoS₂ under amorphous HfO₂.", "With the passivant: In charge −3 it lies 2.2 Å into the monolayer MoS₂ from interface 1, monolayer MoS₂ under amorphous HfO₂.", "Bare: In HSE06's charge 0 the atoms that have moved or rebonded reach nearly or right across the cell, so that form may need its own periodic images. "], "conventions": "Edges, levels and orbitals count from each functional's own valence edge of monolayer MoS₂, where that layer comes nearest to the bare defect, though a lone interstitial inside that layer counts from the edge at its own place. A built-in field makes that edge vary with depth, which moves any energy that changes the charge. A binding energy is what it takes to remove the passivant, and a reaction energy is negative where passivation gives energy off. An energy at an edge or at mid-gap has the Fermi level there in monolayer MoS₂, and each defect in its lowest held charge. Atoms keep their numbers in the clean stack, added ones follow those, and z runs across the layers. Each near atom is at its periodic image nearest the defect, so a bond may cross the cell's edge. An IAO charge is an atom's charge in our DFT code's intrinsic atomic orbitals.", "band_edges_eV": {"HSE06": {"monolayer MoS₂": {"valence": 0.0, "conduction": 2.12}, "amorphous HfO₂": {"valence": -0.83, "conduction": 4.73}}, "HISS": {"monolayer MoS₂": {"valence": 0.0, "conduction": 2.14}, "amorphous HfO₂": {"valence": -1.26, "conduction": 5.1}}, "TASK": {"monolayer MoS₂": {"valence": 0.0, "conduction": 1.76}, "amorphous HfO₂": {"valence": -0.36, "conduction": 4.95}}, "r²SCAN": {"monolayer MoS₂": {"valence": 0.0, "conduction": 1.73}, "amorphous HfO₂": {"valence": -0.42, "conduction": 3.99}}}, "binding_energy_eV": {"against a free H atom": {"with both in charge +2": {"HSE06": -1.71, "HISS": -1.88, "r²SCAN": -1.13}, "with both in charge 0": {"HSE06": 3.17, "r²SCAN": 2.89}, "at the valence edge": {"HSE06": 4.64, "HISS": 4.72, "r²SCAN": 4.26}, "at mid-gap": {"HSE06": 3.58, "HISS": 3.64, "r²SCAN": 3.39}, "at the conduction edge": {"HSE06": 2.52, "HISS": 2.57, "r²SCAN": 2.53}}, "against interstitial H, as found at one place 5.4 Å into the amorphous HfO₂": {"at the valence edge, where HSE06 gives that the charge +1": {"HSE06": -0.3, "r²SCAN": -0.26}, "at mid-gap, where HSE06 gives that the charge +1": {"HSE06": -0.3, "r²SCAN": -0.26}, "at the conduction edge, where HSE06 gives that the charge +1": {"HSE06": -0.3, "r²SCAN": -0.26}}}, "reaction_energy_at_mid-gap_eV": {"exchanging atoms with H₂ molecules": {"HSE06": -1.32, "HISS": -1.38, "r²SCAN": -1.06}}, "effect on the gap of monolayer MoS₂": {"bare, it has the charge +2 across the gap, as a fixed charge or an ionised donor; with the passivant, it has the charge +3 across the gap, as a fixed charge or an ionised donor, but in charge +3 the passivant has left the vacancy": ["HSE06", "HISS", "TASK", "r²SCAN"]}, "lowest_held_charges_as_the_Fermi_level_rises_through_that_gap": {"bare": {"HSE06": ["+2"], "HISS": ["+2"], "TASK": ["+2"], "r²SCAN": ["+2"]}, "passivated": {"HSE06": ["+3"], "HISS": ["+3"], "TASK": ["+3"], "r²SCAN": ["+3"]}}, "charge_transition_levels_eV": {"bare": {"+2/0": {"HSE06": 3.26, "TASK": 2.93, "r²SCAN": 2.67}}, "passivated": {"+3/+2, which are never the lowest together in HSE06": {"HSE06": 6.35, "HISS": 6.6, "TASK": 5.84, "r²SCAN": 5.39}, "+3/+1": {"HSE06": 2.37, "HISS": 2.51, "TASK": 2.3, "r²SCAN": 1.96}, "+2/+1, which are never the lowest together in HSE06": {"HSE06": -1.61, "HISS": -1.58, "TASK": -1.24, "r²SCAN": -1.46}, "+1/0, which are never the lowest together in HSE06": {"HSE06": 3.25, "HISS": 2.95, "TASK": 2.89, "r²SCAN": 2.79}, "+1/−2": {"HSE06": 2.44, "HISS": 2.44, "TASK": 2.28, "r²SCAN": 2.08}, "0/−1, which are never the lowest together in HSE06": {"HSE06": 1.71, "HISS": 1.87, "TASK": 1.61, "r²SCAN": 1.37}, "−1/−2, which are never the lowest together in HSE06": {"HSE06": 2.38, "HISS": 2.49, "TASK": 2.34, "r²SCAN": 2.09}, "−2/−3": {"HSE06": 2.81, "TASK": 2.71, "r²SCAN": 2.45}}}, "agreement_of_the_functionals": {"spread_of_the_binding_energy_at_mid-gap": "0.25 eV, or 7% of HSE06's binding energy", "all_give_the_reaction_with_the_elements_one_sign": true}, "bare_at_mid-gap_in_HSE06": [{"charge": "+2", "net_spin_moment_mu_B": 0, "atoms": [{"atom": "Hf69", "bonds_angstrom": {"O129": 1.959, "O190": 2.096, "O95": 2.114, "O124": 2.138, "O178": 2.187, "O166": 2.296}, "iao_charge": 1.61, "iao_charge_in_the_clean_stack": 1.56}, {"atom": "Hf75", "bonds_angstrom": {"O128": 1.949, "O166": 2.024, "O143": 2.033, "O95": 2.09, "O139": 2.105, "O132": 2.694}, "iao_charge": 1.52, "iao_charge_in_the_clean_stack": 1.46}, {"atom": "Hf52", "bonds_angstrom": {"O186": 2.05, "O174": 2.057, "O108": 2.079, "O168": 2.123, "O143": 2.133, "O159": 2.182}, "iao_charge": 1.58, "iao_charge_in_the_clean_stack": 1.61}, {"atom": "O95", "bonds_angstrom": {"Hf75": 2.09, "Hf69": 2.114, "Hf77": 2.18}, "bond_angles_degrees": [102.2, 107.4, 144.3], "iao_charge": -0.8, "iao_charge_in_the_clean_stack": -0.81}, {"atom": "Hf74", "bonds_angstrom": {"O99": 1.935, "O139": 1.972, "O144": 2.049, "O162": 2.068, "O98": 2.107}, "iao_charge": 1.55, "iao_charge_in_the_clean_stack": 1.54}, {"atom": "O143", "bonds_angstrom": {"Hf75": 2.033, "Hf67": 2.112, "Hf52": 2.133}, "bond_angles_degrees": [101.4, 121.4, 137.1], "iao_charge": -0.79, "iao_charge_in_the_clean_stack": -0.79}], "distances_across_the_defect_angstrom": {"Hf69–Hf75": 3.39}, "new_bonds_angstrom": {"Hf52–O143": 2.13, "Hf69–O95": 2.11, "Hf75–O132": 2.69}, "broken_bonds_angstrom": {"Hf52–O95": 3.86, "Hf74–O143": 3.5}, "largest_move_of_a_host_atom_angstrom": {"within 5 Å": 1.63, "beyond": 0.58}, "included_correction_for_periodic_images_eV": 0.22}], "passivated_in_HSE06": [{"charge": "+3", "net_spin_moment_mu_B": 0, "atoms": [{"atom": "H199", "bonds_angstrom": {"O99": 1.002}, "iao_charge": 0.37}, {"atom": "Hf52", "bonds_angstrom": {"O186": 2.031, "O108": 2.07, "O174": 2.095, "O168": 2.117, "O143": 2.131, "O159": 2.17}, "iao_charge": 1.58, "iao_charge_in_the_clean_stack": 1.61}, {"atom": "O95", "bonds_angstrom": {"Hf75": 2.065, "Hf69": 2.115, "Hf77": 2.196}, "bond_angles_degrees": [103.1, 109.0, 143.1], "iao_charge": -0.8, "iao_charge_in_the_clean_stack": -0.81}, {"atom": "Hf73", "bonds_angstrom": {"O105": 1.959, "O178": 1.984, "O170": 2.034, "O157": 2.053, "O124": 2.113}, "iao_charge": 1.54, "iao_charge_in_the_clean_stack": 1.51}, {"atom": "O141", "bonds_angstrom": {"Hf58": 2.088, "Hf79": 2.117, "Hf63": 2.158}, "bond_angles_degrees": [101.9, 102.9, 151.1], "iao_charge": -0.8, "iao_charge_in_the_clean_stack": -0.83}, {"atom": "Hf74", "bonds_angstrom": {"O139": 1.953, "O144": 1.997, "O98": 2.04, "O162": 2.064, "O99": 2.1}, "iao_charge": 1.62, "iao_charge_in_the_clean_stack": 1.54}, {"atom": "O143", "bonds_angstrom": {"Hf75": 1.997, "Hf52": 2.131, "Hf67": 2.141}, "bond_angles_degrees": [101.3, 120.6, 137.4], "iao_charge": -0.77, "iao_charge_in_the_clean_stack": -0.79}], "new_bonds_angstrom": {"Hf52–O143": 2.13, "Hf69–O95": 2.11, "Hf75–O132": 2.61, "Hf89–O166": 2.55, "Hf93–O130": 2.44, "O99–H199": 1.0}, "broken_bonds_angstrom": {"Hf52–O95": 3.85, "Hf73–O141": 3.07, "Hf74–O143": 3.67}, "largest_move_of_a_host_atom_angstrom": {"within 5 Å": 1.64, "beyond": 0.56}, "included_correction_for_periodic_images_eV": 0.54, "near_atoms_angstrom": {"S2": [0.34, 0.5, -1.62], "O127": [-1.94, -1.18, 0.91], "O190": [0.87, -2.09, 1.6], "O128": [-1.98, 1.7, 1.18], "O95": [1.5, 1.62, 1.82], "Hf69": [2.03, -0.42, 2.05], "O166": [-0.2, -0.05, 2.95], "S15": [-1.24, -2.26, -1.71], "Hf75": [-0.45, 1.88, 2.44], "S30": [-2.86, 0.5, -1.67], "S27": [1.92, -2.25, -1.65], "Hf89": [-1.03, -2.35, 2.21], "Mo1": [-1.23, -0.41, -3.18], "Hf70": [-3.25, 0.18, 1.16], "Mo6": [1.93, -0.4, -3.17], "S4": [-1.25, 3.29, -1.65], "O139": [0.09, 3.81, 1.71], "O178": [3.25, -2.18, 1.66], "H199": [-2.56, 3.13, 1.38], "O162": [-1.61, -4.02, 0.92], "O124": [4.05, 0.2, 1.82], "Hf77": [2.32, 3.66, 1.87], "Hf63": [2.16, -3.8, 2.27], "O143": [-0.02, 2.6, 4.25], "O98": [0.1, -4.29, 2.67], "O99": [-2.83, 3.98, 1.85], "Hf74": [-1.18, 5.26, 2.0], "Hf73": [5.03, -1.61, 2.32], "O168": [2.51, 4.1, 3.83], "O108": [1.01, 1.11, 6.04], "Hf52": [1.73, 2.95, 5.42], "O105": [4.73, -1.56, 4.25], "Hf67": [-1.51, 3.61, 5.41], "O141": [4.05, -4.39, 3.13], "O144": [-1.53, 5.35, 3.96], "O157": [-6.31, -0.18, 2.92], "O174": [0.41, 4.56, 5.69], "O170": [-6.26, -3.08, 2.29], "O159": [3.78, 3.26, 6.06], "Hf58": [3.45, -5.2, 4.96], "O186": [1.65, 3.11, 7.45], "Hf79": [6.04, -5.08, 2.94]}}, {"charge": "+2", "net_spin_moment_mu_B": 1, "atoms": [{"atom": "H199", "bonds_angstrom": {"S2": 1.347}, "iao_charge": 0.12}, {"atom": "Mo1", "bonds_angstrom": {"S3": 2.348, "S15": 2.365, "S31": 2.37, "S30": 2.371, "S16": 2.373}, "iao_charge": 0.42, "iao_charge_in_the_clean_stack": 0.41}, {"atom": "S2", "bonds_angstrom": {"H199": 1.347, "Hf69": 2.633, "Hf75": 2.786}, "bond_angles_degrees": [75.1, 86.0, 103.1], "iao_charge": -0.4, "iao_charge_in_the_clean_stack": -0.13}, {"atom": "Mo6", "bonds_angstrom": {"S27": 2.362, "S3": 2.364, "S8": 2.372, "S28": 2.372, "S7": 2.379}, "iao_charge": 0.42, "iao_charge_in_the_clean_stack": 0.41}, {"atom": "Mo9", "bonds_angstrom": {"S4": 2.36, "S3": 2.362, "S11": 2.37, "S5": 2.373, "S10": 2.384}, "iao_charge": 0.42, "iao_charge_in_the_clean_stack": 0.41}], "new_bonds_angstrom": {"S2–Hf69": 2.63, "S2–Hf75": 2.79, "S2–H199": 1.35}, "broken_bonds_angstrom": {"Mo1–S2": 3.94, "S2–Mo6": 3.67, "S2–Mo9": 3.69}, "largest_move_of_a_host_atom_angstrom": {"within 5 Å": 2.04, "beyond": 0.92}, "hirshfeld_spins": {"Mo1": 0.34, "Mo9": 0.19, "Mo6": 0.16, "S2": 0.09}, "hyperfine_couplings_MHz": [{"atom": "S2", "isotope": "S-33", "isotropic": 55.3, "principal_values": [46.5, 46.6, 72.9]}, {"atom": "Mo6", "isotope": "Mo-95", "isotropic": -31.1, "principal_values": [-46.0, -26.3, -21.1]}, {"atom": "Mo9", "isotope": "Mo-95", "isotropic": -27.6, "principal_values": [-43.9, -21.4, -17.5]}, {"atom": "Mo1", "isotope": "Mo-95", "isotropic": -20.1, "principal_values": [-43.5, -9.7, -7.1]}], "localised_orbitals": [{"eV": 0.69, "spin": "down", "filling": 0.0, "share_on_the_near_atoms": 0.5, "largest_shares": {"Mo9": 0.17, "Mo1": 0.16, "Mo6": 0.16, "S2": 0.08}}, {"eV": 1.06, "spin": "up", "filling": 0.0, "share_on_the_near_atoms": 0.38, "largest_shares": {"Mo1": 0.28, "Mo9": 0.19, "Mo6": 0.1}}, {"eV": 1.2, "spin": "up", "filling": 0.0, "share_on_the_near_atoms": 0.62, "largest_shares": {"Mo6": 0.31, "Mo9": 0.21, "Mo1": 0.06}}], "included_correction_for_periodic_images_eV": 0.22}, {"charge": "+1", "net_spin_moment_mu_B": 0, "atoms": [{"atom": "H199", "bonds_angstrom": {"Hf69": 2.0, "Hf75": 2.065}, "bond_angles_degrees": [103.7], "iao_charge": -0.33}], "new_bonds_angstrom": {"Hf69–H199": 2.0, "Hf75–H199": 2.06}, "largest_move_of_a_host_atom_angstrom": {"within 5 Å": 0.18, "beyond": 0.08}, "included_correction_for_periodic_images_eV": 0.06}, {"charge": "0", "net_spin_moment_mu_B": 1, "atoms": [{"atom": "H199", "bonds_angstrom": {"S2": 1.348}, "iao_charge": 0.15}, {"atom": "Mo9", "bonds_angstrom": {"S11": 2.351, "S3": 2.367, "S4": 2.387, "S5": 2.389, "S10": 2.396}, "iao_charge": 0.38, "iao_charge_in_the_clean_stack": 0.41}, {"atom": "Mo1", "bonds_angstrom": {"S3": 2.364, "S16": 2.365, "S15": 2.371, "S31": 2.386, "S30": 2.415}, "iao_charge": 0.36, "iao_charge_in_the_clean_stack": 0.41}, {"atom": "Mo6", "bonds_angstrom": {"S3": 2.357, "S8": 2.376, "S28": 2.377, "S27": 2.381, "S7": 2.394}, "iao_charge": 0.37, "iao_charge_in_the_clean_stack": 0.41}, {"atom": "S2", "bonds_angstrom": {"H199": 1.348, "Hf69": 2.562, "Hf75": 2.678}, "bond_angles_degrees": [78.1, 87.8, 90.7], "iao_charge": -0.38, "iao_charge_in_the_clean_stack": -0.13}], "new_bonds_angstrom": {"S2–Hf69": 2.56, "S2–Hf75": 2.68, "S2–H199": 1.35}, "broken_bonds_angstrom": {"Mo1–S2": 4.18, "S2–Mo6": 3.81, "S2–Mo9": 3.88}, "largest_move_of_a_host_atom_angstrom": {"within 5 Å": 2.12, "beyond": 0.72}, "hirshfeld_spins": {"Mo9": 0.7, "Mo1": 0.67, "Mo6": -0.42}, "hyperfine_couplings_MHz": [{"atom": "Mo9", "isotope": "Mo-95", "isotropic": 42.8, "principal_values": [12.2, 34.2, 81.9]}, {"atom": "Mo1", "isotope": "Mo-95", "isotropic": 42.4, "principal_values": [13.7, 34.9, 78.7]}, {"atom": "Mo6", "isotope": "Mo-95", "isotropic": 13.5, "principal_values": [-6.4, 5.8, 41.0]}, {"atom": "Mo41", "isotope": "Mo-95", "isotropic": -7.5, "principal_values": [-15.6, -6.7, -0.2]}], "localised_orbitals": [{"eV": 0.72, "spin": "down", "filling": 1.0, "share_on_the_near_atoms": 0.55, "largest_shares": {"Mo6": 0.31, "Mo1": 0.1, "Mo9": 0.09}}, {"eV": 1.04, "spin": "up", "filling": 1.0, "share_on_the_near_atoms": 0.38, "largest_shares": {"Mo9": 0.29, "Mo1": 0.25}}, {"eV": 2.37, "spin": "down", "filling": 0.0, "share_on_the_near_atoms": 0.47, "largest_shares": {"Mo6": 0.2, "Mo1": 0.18, "Mo9": 0.14}}], "included_correction_for_periodic_images_eV": -0.14}, {"charge": "−1", "net_spin_moment_mu_B": 2, "atoms": [{"atom": "H199", "bonds_angstrom": {"Mo1": 1.982, "Mo6": 2.024, "Mo9": 2.095}, "bond_angles_degrees": [99.3, 101.3, 103.1], "iao_charge": -0.18}, {"atom": "Mo9", "bonds_angstrom": {"H199": 2.095, "S11": 2.371, "S5": 2.379, "S4": 2.386, "S3": 2.392, "S10": 2.405}, "iao_charge": 0.41, "iao_charge_in_the_clean_stack": 0.41}, {"atom": "Mo6", "bonds_angstrom": {"H199": 2.024, "S8": 2.371, "S28": 2.38, "S3": 2.386, "S27": 2.388, "S7": 2.4}, "iao_charge": 0.41, "iao_charge_in_the_clean_stack": 0.41}, {"atom": "Mo1", "bonds_angstrom": {"H199": 1.982, "S31": 2.38, "S15": 2.383, "S16": 2.388, "S3": 2.391, "S30": 2.405}, "iao_charge": 0.4, "iao_charge_in_the_clean_stack": 0.41}, {"atom": "S2", "bonds_angstrom": {"Hf69": 2.472, "Hf75": 2.506, "Hf77": 2.99}, "bond_angles_degrees": [69.3, 82.6, 100.4], "iao_charge": -0.62, "iao_charge_in_the_clean_stack": -0.13}], "new_bonds_angstrom": {"Mo1–H199": 1.98, "S2–Hf69": 2.47, "S2–Hf75": 2.51, "S2–Hf77": 2.99, "Mo6–H199": 2.02, "Mo9–H199": 2.1}, "broken_bonds_angstrom": {"Mo1–S2": 4.56, "S2–Mo6": 4.06, "S2–Mo9": 4.03}, "largest_move_of_a_host_atom_angstrom": {"within 5 Å": 2.6, "beyond": 0.83}, "hirshfeld_spins": {"Mo9": 0.69, "Mo6": 0.64, "Mo1": 0.61}, "hyperfine_couplings_MHz": [{"atom": "H199", "isotope": "H-1", "isotropic": -60.5, "principal_values": [-71.9, -56.0, -53.5]}, {"atom": "Mo9", "isotope": "Mo-95", "isotropic": 27.5, "principal_values": [15.3, 19.4, 47.9]}, {"atom": "Mo6", "isotope": "Mo-95", "isotropic": 27.2, "principal_values": [16.1, 19.0, 46.5]}, {"atom": "Mo1", "isotope": "Mo-95", "isotropic": 27.8, "principal_values": [18.1, 19.4, 45.7]}], "localised_orbitals": [{"eV": 1.07, "spin": "up", "filling": 1.0, "share_on_the_near_atoms": 0.78, "largest_shares": {"Mo9": 0.27, "Mo1": 0.18, "H199": 0.08, "Mo6": 0.07}}, {"eV": 1.12, "spin": "up", "filling": 1.0, "share_on_the_near_atoms": 0.82, "largest_shares": {"Mo6": 0.28, "Mo1": 0.14, "Mo9": 0.1, "H199": 0.08}}], "included_correction_for_periodic_images_eV": 0.03}, {"charge": "−2", "net_spin_moment_mu_B": 1, "atoms": [{"atom": "H199", "bonds_angstrom": {"Mo6": 1.881, "Mo1": 2.119, "Mo9": 2.148}, "bond_angles_degrees": [93.2, 101.8, 107.0], "iao_charge": -0.17}, {"atom": "Mo9", "bonds_angstrom": {"H199": 2.148, "S3": 2.383, "S11": 2.386, "S5": 2.387, "S4": 2.392, "S10": 2.404}, "iao_charge": 0.41, "iao_charge_in_the_clean_stack": 0.41}, {"atom": "Mo1", "bonds_angstrom": {"H199": 2.119, "S31": 2.345, "S3": 2.386, "S15": 2.392, "S30": 2.403, "S16": 2.413}, "iao_charge": 0.32, "iao_charge_in_the_clean_stack": 0.41}, {"atom": "S2", "bonds_angstrom": {"Hf69": 2.503, "Hf75": 2.525, "Hf77": 2.84}, "bond_angles_degrees": [72.4, 82.3, 99.9], "iao_charge": -0.61, "iao_charge_in_the_clean_stack": -0.13}, {"atom": "Mo6", "bonds_angstrom": {"H199": 1.881, "S8": 2.356, "S28": 2.384, "S3": 2.389, "S7": 2.392, "S27": 2.394}, "iao_charge": 0.33, "iao_charge_in_the_clean_stack": 0.41}, {"atom": "Hf74", "bonds_angstrom": {"O99": 1.937, "O139": 1.96, "O144": 2.045, "O162": 2.06, "O98": 2.115}, "iao_charge": 1.55, "iao_charge_in_the_clean_stack": 1.54}, {"atom": "O143", "bonds_angstrom": {"Hf67": 2.034, "Hf75": 2.071, "Hf52": 2.108}, "bond_angles_degrees": [107.2, 112.4, 140.3], "iao_charge": -0.75, "iao_charge_in_the_clean_stack": -0.79}], "new_bonds_angstrom": {"Mo1–H199": 2.12, "S2–Hf69": 2.5, "S2–Hf75": 2.53, "S2–Hf77": 2.84, "Mo6–H199": 1.88, "Mo9–H199": 2.15, "Hf52–O143": 2.11, "Hf58–O159": 2.62}, "broken_bonds_angstrom": {"Mo1–S2": 4.66, "S2–Mo6": 4.18, "S2–Mo9": 4.04, "Hf74–O143": 3.24}, "largest_move_of_a_host_atom_angstrom": {"within 5 Å": 2.64, "beyond": 0.79}, "hirshfeld_spins": {"Mo9": 0.73, "Mo1": 0.18, "Mo6": 0.15, "Mo41": -0.11}, "hyperfine_couplings_MHz": [{"atom": "Mo9", "isotope": "Mo-95", "isotropic": 58.5, "principal_values": [30.8, 42.8, 102.0]}, {"atom": "H199", "isotope": "H-1", "isotropic": -47.5, "principal_values": [-59.2, -54.7, -28.7]}, {"atom": "Mo1", "isotope": "Mo-95", "isotropic": 19.8, "principal_values": [5.4, 16.4, 37.7]}, {"atom": "Mo6", "isotope": "Mo-95", "isotropic": 18.1, "principal_values": [7.6, 16.9, 29.8]}], "localised_orbitals": [{"eV": 1.58, "spin": "up", "filling": 1.0, "share_on_the_near_atoms": 0.78, "largest_shares": {"Mo9": 0.35, "Mo6": 0.12, "H199": 0.08, "Mo1": 0.07}}, {"eV": 1.82, "spin": "up", "filling": 1.0, "share_on_the_near_atoms": 0.81, "largest_shares": {"Mo1": 0.3, "Mo6": 0.17, "H199": 0.08, "Mo9": 0.06}}, {"eV": 2.04, "spin": "down", "filling": 1.0, "share_on_the_near_atoms": 0.79, "largest_shares": {"Mo1": 0.26, "Mo6": 0.18, "H199": 0.08, "Mo9": 0.04}}], "included_correction_for_periodic_images_eV": 0.06}, {"charge": "−3", "net_spin_moment_mu_B": 0, "atoms": [{"atom": "H199", "bonds_angstrom": {"Mo9": 1.89, "Mo6": 1.918}, "bond_angles_degrees": [110.8], "iao_charge": -0.15}, {"atom": "Mo1", "bonds_angstrom": {"S31": 2.34, "S15": 2.38, "S3": 2.385, "S16": 2.396, "S30": 2.407}, "iao_charge": 0.26, "iao_charge_in_the_clean_stack": 0.41}, {"atom": "S2", "bonds_angstrom": {"Hf69": 2.498, "Hf75": 2.517, "Hf77": 2.816}, "bond_angles_degrees": [73.0, 82.6, 100.3], "iao_charge": -0.58, "iao_charge_in_the_clean_stack": -0.13}, {"atom": "Mo6", "bonds_angstrom": {"H199": 1.918, "S28": 2.37, "S8": 2.376, "S27": 2.378, "S3": 2.382, "S7": 2.404}, "iao_charge": 0.3, "iao_charge_in_the_clean_stack": 0.41}, {"atom": "Mo9", "bonds_angstrom": {"H199": 1.89, "S11": 2.352, "S3": 2.388, "S10": 2.394, "S5": 2.397, "S4": 2.4}, "iao_charge": 0.32, "iao_charge_in_the_clean_stack": 0.41}, {"atom": "Hf74", "bonds_angstrom": {"O99": 1.936, "O139": 1.957, "O144": 2.049, "O162": 2.056, "O98": 2.118}, "iao_charge": 1.55, "iao_charge_in_the_clean_stack": 1.54}, {"atom": "O143", "bonds_angstrom": {"Hf67": 2.031, "Hf75": 2.074, "Hf52": 2.103}, "bond_angles_degrees": [107.7, 112.6, 139.6], "iao_charge": -0.75, "iao_charge_in_the_clean_stack": -0.79}], "new_bonds_angstrom": {"S2–Hf69": 2.5, "S2–Hf75": 2.52, "S2–Hf77": 2.82, "Mo6–H199": 1.92, "Mo9–H199": 1.89, "Hf52–O143": 2.1, "Hf58–O159": 2.65}, "broken_bonds_angstrom": {"Mo1–S2": 4.72, "S2–Mo6": 4.2, "S2–Mo9": 4.07, "Hf74–O143": 3.28}, "largest_move_of_a_host_atom_angstrom": {"within 5 Å": 2.66, "beyond": 0.82}, "localised_orbitals": [{"eV": 2.37, "spin": "both", "filling": 1.0, "share_on_the_near_atoms": 0.79, "largest_shares": {"Mo1": 0.38, "Mo9": 0.1, "H199": 0.07}}, {"eV": 2.57, "spin": "both", "filling": 1.0, "share_on_the_near_atoms": 0.78, "largest_shares": {"Mo6": 0.27, "Mo9": 0.19, "H199": 0.08, "Mo1": 0.06}}], "included_correction_for_periodic_images_eV": 0.15}], "hydrogen's_vibrations_in_r²SCAN": {"charge": "+3", "stretches_with_only_that_bond's_atoms_moving_per_cm": [{"bond": "O99–H199", "length_angstrom": 1.013, "with_H": {"harmonic": 2769}, "with_D": {"harmonic": 2016, "anharmonic_fundamental": 1733}}], "harmonic_modes_of_its_H_with_all_other_atoms_held_per_cm": [902, 1182, 2692], "their_zero_point_energy_eV": {"H": 0.296, "D": 0.209}}, "higher_forms_with_the_passivant": {"charge +3": {"r²SCAN": [{"eV_higher": 0.13, "net_spin_moment_mu_B": 0, "new_bonds_angstrom": {"Hf69–O95": 2.12, "Hf75–O132": 2.57, "Hf89–O166": 2.7, "O128–H199": 1.05}, "broken_bonds_angstrom": {"Hf52–O95": 3.83, "Hf74–O143": 3.64}}, {"eV_higher": 0.34, "net_spin_moment_mu_B": 0, "new_bonds_angstrom": {"Hf69–O95": 2.1, "Hf75–O99": 2.75, "Hf75–O132": 2.7, "O124–H199": 0.98}, "broken_bonds_angstrom": {"Hf52–O95": 3.85, "Hf74–O143": 3.46}}, {"eV_higher": 0.37, "net_spin_moment_mu_B": 0, "new_bonds_angstrom": {"Hf69–O95": 2.06, "Hf75–O99": 2.48, "Hf75–O132": 2.49, "Hf89–O166": 2.81, "Hf93–O130": 2.38, "O124–H199": 0.97}, "broken_bonds_angstrom": {"Hf52–O95": 3.85, "Hf69–O124": 3.28, "Hf73–O141": 2.98, "Hf74–O143": 3.53}}, {"eV_higher": 0.4, "net_spin_moment_mu_B": 0, "new_bonds_angstrom": {"Hf69–O95": 2.11, "Hf75–O132": 2.52, "Hf89–O166": 2.68, "Hf93–O130": 2.42, "O183–H199": 0.97}, "broken_bonds_angstrom": {"Hf52–O95": 3.86, "Hf73–O141": 2.98, "Hf74–O143": 3.63}}, {"eV_higher": 0.43, "net_spin_moment_mu_B": 0, "new_bonds_angstrom": {"Hf69–O95": 2.12, "Hf75–O99": 2.47, "Hf75–O132": 2.5, "O128–H199": 0.98}, "broken_bonds_angstrom": {"Hf52–O95": 3.8, "Hf74–O143": 3.53}}, {"eV_higher": 0.73, "net_spin_moment_mu_B": 0, "new_bonds_angstrom": {"Hf69–O95": 2.2, "Hf75–O99": 2.44, "Hf75–O132": 2.27, "O95–H199": 0.97}, "broken_bonds_angstrom": {"Hf52–O95": 4.24, "Hf74–O143": 3.47}}, {"eV_higher": 0.91, "net_spin_moment_mu_B": 0, "new_bonds_angstrom": {"Hf75–O99": 2.32, "Hf75–O132": 2.14, "O95–H199": 0.98}, "broken_bonds_angstrom": {"Hf75–O95": 3.33}}]}, "charge +1": {"r²SCAN": [{"eV_higher": 0.89, "net_spin_moment_mu_B": 0, "new_bonds_angstrom": {"S2–Hf69": 2.49, "S2–Hf75": 2.5, "S2–Hf77": 3.07, "O99–H199": 1.01}, "broken_bonds_angstrom": {"Mo1–S2": 4.29, "S2–Mo6": 4.08, "S2–Mo9": 3.94, "S30–Hf70": 3.38}}, {"eV_higher": 1.24, "net_spin_moment_mu_B": 0, "new_bonds_angstrom": {"S2–Hf69": 2.49, "S2–Hf75": 2.53, "S2–Hf77": 2.92, "O95–H199": 0.98}, "broken_bonds_angstrom": {"Mo1–S2": 4.4, "S2–Mo6": 4.29, "S2–Mo9": 4.04, "S30–Hf70": 3.48, "Hf75–O95": 2.98}}, {"eV_higher": 1.38, "net_spin_moment_mu_B": 0, "new_bonds_angstrom": {"S2–Hf69": 2.5, "S2–Hf75": 2.54, "S2–Hf77": 3.06, "O183–H199": 0.98}, "broken_bonds_angstrom": {"Mo1–S2": 4.34, "S2–Mo6": 4.08, "S2–Mo9": 3.98, "S30–Hf70": 3.39}}, {"eV_higher": 1.61, "net_spin_moment_mu_B": 0, "new_bonds_angstrom": {"S2–Hf69": 2.56, "S2–Hf75": 2.68, "S2–H199": 1.35}, "broken_bonds_angstrom": {"Mo1–S2": 4.11, "S2–Mo6": 3.85, "S2–Mo9": 3.85}}, {"eV_higher": 1.67, "net_spin_moment_mu_B": 0, "new_bonds_angstrom": {"S2–Hf69": 2.57, "S2–Hf75": 2.68, "S2–H199": 1.35}, "broken_bonds_angstrom": {"Mo1–S2": 4.06, "S2–Mo6": 3.93, "S2–Mo9": 3.92, "S30–Hf70": 3.32}}, {"eV_higher": 1.92, "net_spin_moment_mu_B": 0, "new_bonds_angstrom": {"S2–Hf69": 2.49, "S2–Hf75": 2.53, "S2–Hf77": 3.0, "S18–Hf70": 3.13, "O166–H199": 1.03}, "broken_bonds_angstrom": {"Mo1–S2": 4.14, "S2–Mo6": 4.27, "S2–Mo9": 3.97, "S30–Hf70": 3.69}}]}, "charge 0": {"HSE06": [{"eV_higher": 0.28, "net_spin_moment_mu_B": 1, "new_bonds_angstrom": {"Mo1–H199": 1.88, "S2–Hf69": 2.48, "S2–Hf75": 2.52, "S2–Hf77": 3.04, "Mo6–H199": 1.94}, "broken_bonds_angstrom": {"Mo1–S2": 4.48, "S2–Mo6": 3.97, "S2–Mo9": 4.02}}], "r²SCAN": [{"eV_higher": 0.04, "net_spin_moment_mu_B": 1, "new_bonds_angstrom": {"S2–Hf69": 2.56, "S2–Hf75": 2.67, "S2–H199": 1.35, "Hf58–O159": 2.57}, "broken_bonds_angstrom": {"Mo1–S2": 4.1, "S2–Mo6": 3.89, "S2–Mo9": 3.95}}, {"eV_higher": 0.14, "net_spin_moment_mu_B": 1, "new_bonds_angstrom": {"Mo1–H199": 1.96, "S2–Hf69": 2.49, "S2–Hf75": 2.52, "S2–Hf77": 3.06, "Mo6–H199": 1.99, "Mo9–H199": 2.15}, "broken_bonds_angstrom": {"Mo1–S2": 4.37, "S2–Mo6": 4.01, "S2–Mo9": 3.99, "S30–Hf70": 3.3}}]}, "charge −1": {"HSE06": [{"eV_higher": 0.33, "net_spin_moment_mu_B": 0, "new_bonds_angstrom": {"Mo1–H199": 1.85, "S2–Hf69": 2.47, "S2–Hf75": 2.5, "S2–Hf77": 2.98, "Mo6–H199": 2.11, "Mo9–H199": 2.18}, "broken_bonds_angstrom": {"Mo1–S2": 4.61, "S2–Mo6": 4.0, "S2–Mo9": 3.99}}], "r²SCAN": [{"eV_higher": 0.19, "net_spin_moment_mu_B": 0, "new_bonds_angstrom": {"Mo1–H199": 1.86, "S2–Hf69": 2.48, "S2–Hf75": 2.5, "S2–Hf77": 3.02, "Mo6–H199": 2.09, "Mo9–H199": 2.17}, "broken_bonds_angstrom": {"Mo1–S2": 4.48, "S2–Mo6": 4.02, "S2–Mo9": 3.97, "S30–Hf70": 3.24}}, {"eV_higher": 0.29, "net_spin_moment_mu_B": 2, "new_bonds_angstrom": {"S2–Hf69": 2.55, "S2–Hf75": 2.66, "S2–H199": 1.35, "Hf58–O159": 2.53}, "broken_bonds_angstrom": {"Mo1–S2": 4.19, "S2–Mo6": 3.91, "S2–Mo9": 3.91}}, {"eV_higher": 0.33, "net_spin_moment_mu_B": 2, "new_bonds_angstrom": {"S2–Hf69": 2.55, "S2–Hf75": 2.65, "S2–H199": 1.35, "Hf58–O159": 2.54}, "broken_bonds_angstrom": {"Mo1–S2": 4.1, "S2–Mo6": 3.94, "S2–Mo9": 3.96}}, {"eV_higher": 0.47, "net_spin_moment_mu_B": 0, "new_bonds_angstrom": {"S2–Hf69": 2.55, "S2–Hf75": 2.65, "S2–H199": 1.35, "Hf58–O159": 2.54}, "broken_bonds_angstrom": {"Mo1–S2": 4.17, "S2–Mo6": 3.87, "S2–Mo9": 3.88}}]}, "charge −2": {"r²SCAN": [{"eV_higher": 0.52, "net_spin_moment_mu_B": 1, "new_bonds_angstrom": {"S2–Hf69": 2.55, "S2–Hf75": 2.64, "S2–H199": 1.35, "Hf58–O159": 2.51}, "broken_bonds_angstrom": {"Mo1–S2": 4.1, "S2–Mo6": 3.96, "S2–Mo9": 3.9}}, {"eV_higher": 0.64, "net_spin_moment_mu_B": 1, "new_bonds_angstrom": {"S2–Hf69": 2.54, "S2–Hf75": 2.63, "S2–Hf77": 3.12, "S2–H199": 1.37, "Hf58–O159": 2.47}, "broken_bonds_angstrom": {"Mo1–S2": 4.45, "S2–Mo6": 4.04, "S2–Mo9": 3.96}}]}, "charge −3": {"r²SCAN": [{"eV_higher": 0.66, "net_spin_moment_mu_B": 0, "new_bonds_angstrom": {"S2–Hf69": 2.55, "S2–Hf75": 2.63, "S2–H199": 1.35, "Hf58–O159": 2.5}, "broken_bonds_angstrom": {"Mo1–S2": 4.1, "S2–Mo6": 3.94, "S2–Mo9": 3.94}}, {"eV_higher": 0.92, "net_spin_moment_mu_B": 0, "new_bonds_angstrom": {"S2–Hf69": 2.53, "S2–Hf75": 2.62, "S2–Hf77": 3.15, "S2–H199": 1.39, "Hf58–O159": 2.46}, "broken_bonds_angstrom": {"Mo1–S2": 4.4, "S2–Mo6": 4.02, "S2–Mo9": 3.96}}]}}, "charges_tried_and_not_held_with_the_passivant": {"HISS": {"−3": "an electron lay in the stack's own empty states, wholly or in part"}}, "run_times": ["r²SCAN relaxation in our DFT code, 43 runs (197 to 199 atoms): 98 to 1,259 s each on 16 vCPUs (AMD EPYC, Intel Xeon).", "search of the defect's forms with the learned potential PET-MAD, 6 runs (197 to 199 atoms): 132 to 496 s each on 16 vCPUs (AMD EPYC, Intel Xeon).", "r²SCAN single point with a search for lower states in our DFT code, 5 runs (197 to 199 atoms): 279 to 791 s each on 16 vCPUs (AMD EPYC).", "r²SCAN rough single points on the proposed forms in our DFT code, 12 runs (197 to 199 atoms): 27 to 205 s each on 16 vCPUs (AMD EPYC, AMD EPYC 9755).", "relaxations with a learned potential, and not DFT, 19 runs (197 to 199 atoms): 4 to 17 s each on one shared H100.", "HSE06 relaxation in our DFT code, 10 runs (197 to 199 atoms): 401 to 5,177 s each on 16 vCPUs (AMD EPYC, AMD EPYC 9755, Intel Xeon).", "HSE06 single point with a search for lower states in our DFT code, 4 runs (197 to 199 atoms): 56 to 70 s each on one H200.", "HSE06 relaxation in our DFT code, 2 runs (197 atoms): 26 to 103 s each on one H200.", "HISS single point with a search for lower states in our DFT code, 2 runs (197 atoms): 81 to 287 s each on one H200.", "HISS single point with a search for lower states in our DFT code, 8 runs (198 atoms): 81 to 755 s each on one H100.", "TASK single point with a search for lower states in our DFT code, 3 runs (197 to 198 atoms): 451 to 1,059 s each on 16 vCPUs (AMD EPYC).", "r²SCAN relaxation in our DFT code, 58 runs (198 atoms): 13 to 53 s each on one H100.", "r²SCAN single point with a search for lower states in our DFT code, 9 runs (198 to 199 atoms): 20 to 40 s each on one H100.", "HSE06 relaxation in our DFT code, 9 runs (198 atoms): 25 to 70 s each on one H100.", "HSE06 single point with a search for lower states in our DFT code, 7 runs (198 atoms): 56 to 130 s each on one H100.", "TASK single point with a search for lower states in our DFT code, 7 runs (198 atoms): 21 to 36 s each on one H100.", "r²SCAN displacements of hydrogen in our DFT code (198 atoms): 1,770 s on 16 vCPUs (Intel Xeon Platinum 8259CL).", "HSE06 single point with a search for lower states in our DFT code (199 atoms): 1,641 s on 32 vCPUs (AMD EPYC)."]}